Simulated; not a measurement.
{"formula": "SiTe", "space_group": "C2", "property": "electric field gradients and quadrupole couplings", "method": {"name": "r²SCAN+rVV10", "program": "dft", "known_error": "In our tests on 74 crystals, 83 quadrupole couplings of various elements lay typically 10% from the measured ones, and within 25% four times in five, though small ones can be far off."}, "notes": ["The gradients are for atoms at rest. Vzz is the tensor's principal value of largest size.", "Spin–orbit coupling is left out, which can move the gradients at and beside Te. In our tests it moved some heavy elements' by next to nothing, and Bi's in Bi₂Se₃ by over half.", "The remaining notes are on the crystal's structure and ground state.", "Without spin–orbit coupling, a narrow gap in r²SCAN+rVV10 of a compound of Sb, Te, Hg or Tl can be too wide as well as too narrow."], "caution": "The crystal's structure or ground state is in some doubt; see the notes after the results.", "structure": {"cell": {"a": 8.525, "b": 4.097, "c": 7.482, "beta": 109.34}, "sites": [["Si", "4c", 0.1798, 0, 0.4995], ["Te", "4c", 0.0826, 0.9346, 0.7833]], "relaxed_in": "r²SCAN+rVV10", "starting_structure": "a calculated one from the Alexandria database"}, "values": {"sites": {"Si": {"Vzz_1e21_V_per_m2": -3.68, "asymmetry": 0.27, "Vzz_axis": "along b"}, "Te": {"Vzz_1e21_V_per_m2": -57.7, "asymmetry": 0.05}}}, "ground_state": {"method": "r²SCAN+rVV10", "program": "dft", "energy_above_hull_meV_per_atom": 112, "magnetic_order": "none"}, "notes_on_the_results": {"notes": ["By Löwdin's projections, Si's p orbital along the axis of Vzz holds 0.97 electrons, and the two across it 0.80 each on average. These counts move charge from anions to cations, so they compare only between sites with like neighbours, and to about 0.03 electron. In our tests an imbalance of under 0.2 electron followed the gradient poorly.", "The remaining notes are on the crystal's structure and ground state.", "Another structure of this formula, one from Alexandria in space group Cmc2_1, lies 54 meV per atom below the crystal."]}, "run_times": {"this_property": ["r²SCAN+rVV10 single point with electric field gradients (4 atoms, 324 k-points): 17 s on 4 vCPUs (AMD EPYC).", "r²SCAN+rVV10 single point (4 atoms, 324 k-points): 21 s on 4 vCPUs (AMD EPYC).", "Together these used 2.5 vCPU-minutes."]}}